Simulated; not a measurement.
{"formula": "Pd6Si2B", "space_group": "P-62m", "property": "plasma frequency and Fermi velocity", "method": {"name": "r²SCAN", "program": "The DFT code and BoltzTraP2 26.3.1", "known_error": "In our tests on 28 metals, its plasma frequencies missed the measured ones by 13% in the median and were mostly too high, most of all in the magnets Fe and FeSn, at 1.7 and 2.6 times the measured."}, "notes": ["BoltzTraP2 interpolated the bands from 154 irreducible k-points. The sums over the Fermi surface are at 300 K, without spin–orbit coupling. The plasma frequency is Drude's, unscreened. All electrons are taken to have one mean free path λ, which isn't calculated. Correlations that make electrons heavier are left out."], "structure": {"cell": {"a": 6.576, "c": 3.166}, "sites": [["Pd", "3f", 0.2445, 0, 0], ["Pd", "3g", 0.5968, 0, 0.5], ["Si", "2c", "1/3", "2/3", 0], ["B", "1b", 0, 0, 0.5]], "relaxed_in": "r²SCAN", "starting_structure": "a calculated one from the Alexandria database"}, "values": {"plasma_frequency_eV": 5.36, "rms_fermi_velocity_1e5_m_per_s": 6.67, "resistivity_times_mean_free_path_1e-16_ohm_m2": 11.9, "lowest_plasma_frequency_eV": 5.03, "highest_plasma_frequency_eV": 5.95, "resistivity_times_mean_free_path_along_best_axis_1e-16_ohm_m2": 9.31, "resistivity_times_mean_free_path_along_worst_axis_1e-16_ohm_m2": 13.8}, "ground_state": {"method": "r²SCAN", "program": "dft", "energy_above_hull_meV_per_atom": 57, "magnetic_order": "none"}, "notes_on_the_results": {"notes": ["The plasma frequency is 5.03 eV in the ab plane and 5.95 along c, with a root mean square of 5.36. On their own k-mesh, these sums have 0.33 states per eV and atom at the Fermi level.", "The resistivity times λ is 13.8 × 10⁻¹⁶ Ω m² in the ab plane and 9.31 along c, with a harmonic mean of 11.9."]}, "run_times": {"this_property": ["r²SCAN single point with band energies, 2 runs (9 atoms, 468 k-points): 18 s (bands at 64 k-points) and 26 s (bands at 154 k-points) on 4 vCPUs (AMD EPYC).", "r²SCAN single point with band energies (9 atoms, 468 k-points, bands at 320 k-points): 18 s on 16 vCPUs (AMD EPYC).", "BoltzTraP2, band interpolation and Boltzmann transport, 2 runs (9 atoms, 5 bands): 9 s (64 irreducible k-points) and 10 s (154 irreducible k-points) on 4 vCPUs (AMD EPYC).", "Together these used 9.0 vCPU-minutes."]}}